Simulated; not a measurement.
{"material": "amorphous La₄₀Hf₃₃Al₂₇ oxide", "family": "amorphous high-κ oxides", "design": {"base": "La", "second": "Hf", "second_percent": 33, "third": "Al", "third_percent": 27, "fourth": null, "fourth_percent": 0, "nitrogen": 0}, "nominal_atomic_percent": {"Al": 10.13, "Hf": 12.38, "La": 15.01, "O": 62.48}, "method": "One cell of this glass, which learned potentials quenched from the melt and DFT then relaxed. One cell's values scatter about the glass's. Springs kept the hot anions from pairing. So fast a quench leaves more disorder than a real glass has, and the composition may really crystallise or unmix. VASP then calculated the cells in r²SCAN+rVV10 at one k-point, without spin. A cell counts as relaxed if no force is over 0.15 eV/Å. A learned potential proposes how the ions follow a strain or a field, and directions in which it slides are pinned. That can leave one cell's modulus a fifth too high. The moduli are Voigt's averages, an upper bound. Neighbours are counted within 1.32 times the cation's usual distance to its three nearest anions, and their means are over the cations. The mean bond length averages each kind of bond's median. The formation energy is from the elements' crystals and molecules, whose runs had their own cutoff and k-meshes, with no correction. The electrons' responses are plain r²SCAN's. The spectrum is of independent electrons on a finer mesh, with the empty bands raised by HSE06's shift. Tauc's line is fitted where α is 30,000 to 200,000 per cm, and no gap is given where it ends well below the cells' lowest transitions. The index is at 633 nm, from ε∞ in a finite field, with that spectrum's dispersion.", "check_against_measurements": {"summary": "Against measurements on dense films and bulk glasses of oxides and oxynitrides, this method's mean error, and its root-mean-square error in a change, were: density 1% low and 5% (45 cases); Young's modulus 18% low and 21% (29 cases); index 1% high and 3% (34 cases); dielectric constant κ 3% low and 37% (76 cases); Tauc gap 13% low and 23% (31 cases, and 1 with no value). Over amorphous materials of all sorts, they were 1% high and 2% for 50 bond lengths, and 1% high and 13% for 53 coordination numbers. No formation energy or thermal conductivity was compared.", "properties": {"density": {"bar": "met", "least_change_taken_as_resolved": "12%"}, "Young's modulus": {"bar": "missed, with an error in a change of 21% (23% among films), against a bar of 11% and 64% for predicting no change", "least_change_taken_as_resolved": "26%"}, "refractive index": {"bar": "missed, with an error in a change of 4.1% among films, against a bar of 3.5% and 19% for predicting no change", "least_change_taken_as_resolved": "7%"}, "dielectric constant κ": {"bar": "missed, with an error in a change of 37% (45% among films), against a bar of 15% and 90% for predicting no change", "least_change_taken_as_resolved": "57%"}, "Tauc gap": {"bar": "missed, with an error in a change of 23%, against a bar of 9% and 39% for predicting no change", "least_change_taken_as_resolved": "26%"}, "mean bond length": {"bar": "missed, with an error in a change of 2.7% among films, against a bar of 2% and 22% for predicting no change", "least_change_taken_as_resolved": "4%"}, "mean coordination number": {"bar": "missed, with an error in a change of 13% (15% among films), against a bar of 10% and 69% for predicting no change", "least_change_taken_as_resolved": "17%"}}}, "known_limit": "In the comparison with measurements, five of nine films with much La or Zr had a calculated κ of 1.6 to 1.8 times the measured one, though two of LaLuO₃ had a third too little. So a rise in κ that comes from adding either may not be real.", "atoms_in_the_cell": {"Al": 10, "Hf": 12, "La": 14, "O": 60}, "density_g_per_cm3": 6.531, "youngs_modulus_gpa": 121.047, "mean_coordination": 5.944, "mean_bond_length_angstrom": 2.224, "formation_energy_ev_per_atom": -3.652, "static_dielectric_constant": 18.361, "refractive_index": 1.956, "tauc_gap_ev": 5.779, "bulk_modulus_gpa": 101.635, "shear_modulus_gpa": 46.503, "electronic_dielectric_constant": 3.731, "hse06_gap_between_levels_at_gamma_ev": 5.519, "failures": [], "structure_from_the_learned_potential": {"cubic_cell_side_angstrom": 11.081, "positions_angstrom": {"Al": [[7.878, 3.714, 1.433], [4.163, 3.461, 10.317], [10.688, 10.646, 3.705], [9.908, 9.566, 0.057], [10.023, 2.361, 3.669], [5.234, 9.541, 2.375], [5.78, 0.372, 4.836], [5.094, 9.343, 10.652], [5.544, 8.245, 8.45], [9.465, 7.968, 2.938]], "Hf": [[0.034, 10.666, 7.032], [10.972, 3.173, 6.906], [5.405, 3.523, 5.796], [8.931, 7.713, 8.194], [5.021, 3.403, 2.645], [8.072, 1.693, 6.716], [5.967, 6.416, 3.299], [9.357, 1.763, 9.715], [2.153, 9.797, 1.354], [1.816, 1.24, 9.305], [0.652, 6.757, 1.273], [5.385, 0.88, 8.566]], "La": [[1.714, 8.501, 9.147], [1.939, 4.784, 4.006], [7.755, 7.139, 0.33], [6.912, 4.273, 8.808], [3.518, 8.553, 5.552], [3.811, 6.367, 0.578], [10.712, 5.06, 9.699], [0.099, 7.325, 5.804], [8.69, 4.917, 4.858], [1.681, 2.524, 1.304], [7.708, 0.404, 1.732], [7.638, 8.837, 5.368], [2.601, 1.317, 5.008], [3.143, 5.308, 7.714]], "O": [[2.326, 6.5, 5.632], [1.685, 6.455, 10.461], [0.455, 8.88, 0.25], [8.505, 3.21, 10.909], [3.189, 2.696, 3.145], [1.429, 4.952, 1.662], [4.605, 5.057, 9.76], [9.647, 9.306, 6.972], [6.236, 4.518, 4.175], [6.991, 8.171, 7.531], [7.429, 3.601, 6.46], [3.358, 3.602, 5.768], [4.234, 5.407, 2.864], [1.429, 9.105, 6.758], [5.875, 10.215, 0.842], [9.527, 2.504, 5.387], [7.337, 0.151, 5.714], [9.475, 0.753, 3.214], [0.655, 2.617, 3.53], [7.516, 1.473, 8.668], [4.013, 3.602, 0.931], [2.586, 3.047, 9.799], [9.82, 9.164, 4.172], [5.416, 2.403, 9.799], [5.423, 1.988, 4.226], [9.326, 0.182, 10.999], [8.908, 6.811, 6.193], [5.564, 7.611, 4.803], [9.031, 8.975, 1.535], [10.834, 6.889, 3.163], [5.478, 7.821, 1.922], [10.881, 7.091, 8.269], [8.298, 6.077, 9.273], [5.662, 1.779, 6.823], [6.855, 5.185, 1.52], [5.332, 4.925, 7.185], [2.198, 0.484, 0.129], [6.351, 10.323, 3.505], [3.411, 8.975, 10.876], [9.05, 3.538, 2.761], [9.922, 6.274, 0.515], [10.979, 4.702, 5.466], [5.534, 9.985, 9.06], [0.481, 0.088, 5.126], [6.633, 2.471, 1.775], [5.715, 7.727, 10.166], [0.659, 10.619, 8.951], [0.99, 4.447, 7.916], [2.248, 7.781, 1.968], [3.972, 7.808, 7.806], [9.474, 3.525, 8.24], [3.625, 10.05, 2.716], [1.236, 1.648, 7.158], [8.96, 8.718, 9.922], [7.979, 7.095, 3.395], [9.803, 1.082, 7.652], [3.467, 0.6, 8.445], [0.12, 2.322, 10.147], [0.791, 10.662, 2.461], [4.31, 10.758, 5.492]]}}, "structure_relaxed_by_dft": {"cubic_cell_side_angstrom": 11.057, "positions_angstrom": {"Al": [[7.862, 3.718, 1.418], [4.188, 3.415, 10.293], [10.638, 10.62, 3.706], [9.897, 9.555, 0.061], [9.988, 2.357, 3.652], [5.228, 9.524, 2.368], [5.777, 0.36, 4.811], [5.082, 9.324, 10.621], [5.523, 8.187, 8.448], [9.461, 7.945, 2.94]], "Hf": [[0.03, 10.656, 7.023], [10.921, 3.145, 6.887], [5.38, 3.517, 5.796], [8.892, 7.72, 8.189], [4.995, 3.375, 2.639], [8.037, 1.698, 6.703], [5.954, 6.402, 3.283], [9.358, 1.76, 9.685], [2.166, 9.8, 1.337], [1.84, 1.261, 9.26], [0.664, 6.77, 1.263], [5.404, 0.845, 8.539]], "La": [[1.71, 8.48, 9.117], [1.925, 4.77, 4.007], [7.734, 7.145, 0.351], [6.902, 4.251, 8.807], [3.52, 8.504, 5.588], [3.812, 6.331, 0.577], [10.649, 5.052, 9.679], [0.087, 7.297, 5.818], [8.651, 4.902, 4.849], [1.662, 2.552, 1.292], [7.688, 0.413, 1.686], [7.619, 8.819, 5.356], [2.599, 1.281, 4.977], [3.109, 5.232, 7.773]], "O": [[2.308, 6.477, 5.644], [1.681, 6.427, 10.407], [0.468, 8.866, 0.241], [8.5, 3.204, 10.876], [3.17, 2.677, 3.152], [1.459, 4.967, 1.639], [4.68, 5.016, 9.787], [9.594, 9.321, 6.985], [6.199, 4.514, 4.176], [6.957, 8.133, 7.51], [7.399, 3.607, 6.442], [3.333, 3.571, 5.777], [4.228, 5.375, 2.832], [1.425, 9.12, 6.717], [5.863, 10.198, 0.831], [9.477, 2.498, 5.361], [7.323, 0.145, 5.706], [9.442, 0.753, 3.185], [0.648, 2.608, 3.507], [7.522, 1.433, 8.663], [3.967, 3.522, 0.923], [2.645, 3.095, 9.619], [9.792, 9.132, 4.192], [5.43, 2.342, 9.798], [5.408, 1.977, 4.226], [9.344, 0.197, 10.983], [8.874, 6.8, 6.187], [5.556, 7.61, 4.775], [9.035, 8.965, 1.545], [10.854, 6.895, 3.165], [5.466, 7.808, 1.907], [10.846, 7.106, 8.257], [8.274, 6.073, 9.275], [5.681, 1.779, 6.818], [6.834, 5.182, 1.508], [5.299, 4.906, 7.191], [2.206, 0.534, 0.134], [6.354, 10.301, 3.487], [3.395, 8.989, 10.827], [9.028, 3.55, 2.75], [9.897, 6.271, 0.545], [10.937, 4.685, 5.436], [5.542, 9.933, 9.024], [0.42, 0.146, 5.12], [6.623, 2.476, 1.769], [5.69, 7.694, 10.164], [0.656, 10.62, 8.947], [0.931, 4.451, 7.88], [2.282, 7.777, 1.925], [3.929, 7.765, 7.84], [9.417, 3.517, 8.215], [3.625, 10.066, 2.705], [1.24, 1.641, 7.152], [8.926, 8.723, 9.916], [7.971, 7.062, 3.373], [9.802, 1.127, 7.63], [3.482, 0.568, 8.426], [0.152, 2.362, 10.109], [0.785, 10.578, 2.487], [4.325, 10.715, 5.496]]}}, "run_times": ["melt and quench on the learned potential PET-MAD-S 1.6 (with VASP's single points, to correct its pressure), 6 runs (96 to 101 atoms): 4,398 to 8,342 s each on 4 vCPUs (AMD EPYC, Intel Xeon).", "r²SCAN+rVV10 relaxation in VASP, 6 runs (96 to 101 atoms): 394 to 8,516 s each on 16 vCPUs (AMD EPYC, Intel Xeon).", "r²SCAN response to a field in VASP, 4 runs (96 to 101 atoms): 1,276 to 2,380 s each on 16 vCPUs (AMD EPYC, Intel Xeon).", "r²SCAN+rVV10 force constants in VASP, 4 runs (96 to 101 atoms): 820 to 1,933 s each on 16 vCPUs (AMD EPYC, Intel Xeon).", "r²SCAN+rVV10 elastic constants in VASP, 6 runs (96 to 101 atoms): 1,399 to 3,289 s each on 16 vCPUs (AMD EPYC, Intel Xeon).", "HSE06 levels in VASP, 4 runs (96 to 101 atoms): 340 to 584 s each on 16 vCPUs (AMD EPYC, Intel Xeon).", "r²SCAN optical spectrum in VASP, 4 runs (96 to 101 atoms): 788 to 1,396 s each on 16 vCPUs (AMD EPYC, Intel Xeon)."]}